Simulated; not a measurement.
{"formula": "CuTiS3", "space_group": "Pnma", "property": "orbital make-up of the electronic states", "method": {"name": "r²SCAN, with Löwdin's projections of the states", "program": "our DFT code", "known_error": "In our tests on 61 crystals, our DFT code and VASP agreed within 0.05 eV on a centre and 1 point on a share nine times in ten, but another choice of orbitals often changes a share by 10 to 60% of itself, and typically moves a centre by 0.1 eV, or by 0.3 for an early metal's d and 0.7 for a metal's p."}, "notes": ["Our DFT code projects the states on free atoms' orbitals, made orthogonal by Löwdin's method, and our own script averages over energy, so counts and shares are approximate.", "A shell's centre is the mean energy of the middle 80% of its filled states, over all its element's atoms, and its marks are the means around their 10% and 90% points. Its count includes its share of the bonds, so a formally empty shell has one too.", "Energies are from the Fermi level, and states are counted down to −12 eV, or −17 for Ti 3d and S 3p. A shell may have gaps between its marks, so its centre is a mean and needn't be a level. Weight in a distant band can pull a mark far out, and the centre too.", "Densities of states are of both spins, and are converged to about 5%, except beside narrow peaks and in dips. Those at the Fermi level are averaged over about 0.1 eV, so beside a steep edge they take in its tail.", "The rest of the states lies in shells that aren't named, such as most elements' outer s, or in no orbital, as between the atoms. Most metals' empty p shells aren't projected on, so their neighbours' counts and shares take in part of that weight."], "structure": {"cell": {"a": 9.51, "b": 3.446, "c": 11.69}, "sites": [["Cu", "4c", 0.2226, 0.25, 0.2103], ["Ti", "4c", 0.3967, 0.25, 0.8799], ["S", "4c", 0.2732, 0.25, 0.3998], ["S", "4c", 0.4159, 0.25, 0.0991], ["S", "4c", 0.4204, 0.25, 0.6792]], "relaxed_in": "r²SCAN", "starting_structure": "a calculated one from the Alexandria database"}, "values": {"filled_shells": {"Cu 3d": {"electrons_per_atom": 9.5, "centre_eV": -2.75, "lower_mark_eV": -4.1, "upper_mark_eV": -0.9}, "Ti 3d": {"electrons_per_atom": 2.7, "centre_eV": -2.73, "lower_mark_eV": null, "upper_mark_eV": -0.7}, "S 3p": {"electrons_per_atom": 4.6, "centre_eV": -2.81, "lower_mark_eV": -4.8, "upper_mark_eV": -0.6}}, "states_at_the_fermi_level_per_eV_per_atom": 0.54, "mean_states_per_eV_per_atom_in_ranges_from_the_fermi_level": {"−1.5 to 0 eV": 0.82, "−0.3 to 0 eV": 0.65, "0 to 0.3 eV": 0.49, "0 to 1.5 eV": 0.2}, "shares_at_the_fermi_level_percent": {"S 3p": 62, "Cu 3d": 23, "Ti 3d": 12, "the rest": 3}, "states_at_the_fermi_level_per_eV_per_atom_of_its_element": {"Cu 3d": 0.62, "Ti 3d": 0.33, "S 3p": 0.56}}, "ground_state": {"method": "r²SCAN", "program": "our DFT code", "energy_above_hull_meV_per_atom": 73, "magnetic_order": "none"}, "notes_on_the_results": {"notes": ["Part of Ti 3d lies far down, among the s bands, which pull its lower mark down to −7.7 eV, so that isn't given as a value.", "Within 1.5 eV of the Fermi level the density of states, per eV and atom and averaged over about 0.1 eV, is highest (1.04) at −0.65 eV. Unaveraged, it is under 0.002, as in a gap or a very light band, from about +0.68 to +1.08 eV."]}, "run_times": {"this_property": ["Our DFT code, r²SCAN single point with density of states (20 atoms, 120 k-points, 798-point k-mesh for the density of states): 79 s on 16 vCPUs (Intel Xeon)."]}}